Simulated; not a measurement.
{"formula": "Ba4Mn3O10", "space_group": "Cmce", "property": "band gap and magnetic moments under pressure", "method": {"name": "r²SCAN+U (U = 1.7 eV on Mn), from cells of slightly less and more volume with the shape and atoms relaxed, at 0 K", "program": "dft", "known_error": "In our tests of r²SCAN on nine mostly stiff crystals without moments, the gap's dE/d ln V was on average 1.0 eV from the measured one and its dE/dP 7 meV per GPa, though a soft crystal's error per GPa can be many times that, and those tests say nothing of a magnet's slopes."}, "notes": ["The remaining notes are on the crystal's structure and ground state.", "In our tests on oxides, the gap in r²SCAN with a U missed measured ones by 0.5 eV on average, and was about as often too wide as too narrow.", "r²SCAN+U can choose the wrong magnetic order, or give one to a crystal that really has none."], "caution": "The crystal's structure or ground state is in some doubt; see the notes after the results.", "values": {"gap_slope_with_pressure_meV_per_GPa": 13.5, "gap_slope_with_log_volume_eV": -1.5, "least_direct_gap_slope_with_log_volume_eV": -1.63, "log_moment_slope_with_log_volume": 0.35, "hydrostatic_bulk_modulus_GPa": 111}, "structure": {"cell": {"a": 5.692, "b": 13.131, "c": 12.782}, "sites": [["Ba", "8f", 0, 0.0385, 0.3587], ["Ba", "8f", 0, 0.2442, 0.111], ["Mn", "4a", 0, 0, 0], ["Mn", "8f", 0, 0.1239, 0.8472], ["O", "8e", 0.25, 0.383, 0.25], ["O", "8f", 0, 0.0331, 0.1447], ["O", "8f", 0, 0.2384, 0.3535], ["O", "16g", 0.2193, 0.1027, 0.9619]], "relaxed_in": "r²SCAN+U (U = 1.7 eV on Mn)", "starting_structure": "a calculated one from the Materials Project"}, "ground_state": {"method": "r²SCAN+U", "program": "dft", "energy_above_hull_meV_per_atom": 0, "band_gap_eV": 2.45, "magnetic_order": "antiferromagnetic"}, "notes_on_the_results": {"notes": ["With 2% less and more volume (steps of 0.02 in ln V), and the shape and atoms relaxed, in the same magnetic order, the pressure changes by +2.33 and −2.09 GPa, which is a bulk modulus of 111 GPa. Each 1% of volume changes a by 0.30%, b by 0.29% and c by 0.41%.", "The r²SCAN+U gap changes by +27 meV when squeezed and by −32 meV when stretched, so dE/d ln V is −1.50 eV and dE/dP is 13.5 meV per GPa.", "The least direct gap changes by +30 meV when squeezed and by −35 meV when stretched, so its dE/d ln V is −1.63 eV and its dE/dP is 14.7 meV per GPa.", "The integral of the spin density's size, which is 0.58 μB per atom, changes by −0.69% when squeezed and by +0.70% when stretched, so d ln m/d ln V is 0.35.", "The remaining notes are on the crystal's structure and ground state.", "In rougher runs, whose k-points may differ, another magnetic order has nearly the lowest one's energy, and a gap in r²SCAN+U that is about 0.3 eV narrower."]}, "run_times": {"this_property": ["r²SCAN+U relaxation in a fixed cell, 6 runs (34 atoms, 80 k-points, spin-polarised): from 53 s (2 steps) to 4.6 min (5 steps) on 16 vCPUs, summing to 11 min.", "r²SCAN+U single point with band energies, 3 runs (34 atoms, 80 k-points, bands at 26 k-points, spin-polarised): 42 to 53 s each on 16 vCPUs (AMD EPYC), summing to 2.4 min.", "Together these used 3.7 vCPU-hours."]}}